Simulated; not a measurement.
{"material": "amorphous Hf₀.₆Tb₀.₄O₁.₈ on monolayer WSe₂", "family": "amorphous insulators on monolayer channels", "design": {"channel": "WSe2", "host": "Hf", "guest": "Tb", "share": 0.4, "nitrogen": 0}, "what": "one periodic stack of amorphous Hf₀.₆Tb₀.₄O₁.₈ and monolayer WSe₂, with two interfaces", "formula": "Hf24Tb16W12H8O76Se24", "method": "A stack is periodic, with one perfect trigonal prismatic sheet of 12 formula units between the two faces of a film of the insulator. The film was melted and quenched alone by the learned potential PET-MAD, with every mass set to 25 u, and four hydrogens on each face, which extra anions balance (two H₂O in an oxide). Restraints kept it within 21 Å, the anions apart, and each hydrogen on an anion near its face. That potential, with D3's dispersion, laid the sheet on the film and set the stack's height. Then r²SCAN+rVV10 relaxed its atoms for up to about eight steps at Γ, and r²SCAN at one other k-point lined up the sheet and the film's middle by the potentials at their atoms. The insulator's edges are medians over 6 cells of the glass alone, which PET-MAD quenched and r²SCAN relaxed. They are from PBE0 with 1/ε∞ of exact exchange, in one snapshot of PET-MAD's zero-point and 300 K vibrations. The sheet is cut from the 2H crystal, as r²SCAN+rVV10 relaxes that. Its edges are the free sheet's in HSE06, each moved as spin–orbit coupling moves r²SCAN's. The code is our DFT code, but for the crystal, the spin–orbit shifts and the glass's ε∞, which are VASP's.", "check_against_measurements": {"summary": "This method failed its check, against 20 barriers for holes by photoemission on MoS₂ and WS₂ of one or more layers. A change of insulator was 1.31 eV off (root mean square), where 0.5 was allowed and predicting no change gives 1.28. The values were 1.0 eV off, and the worst, one each of TiO₂ and ZnO, 2.5 eV. Three changes of channel on silica were 0.95 eV off, against 0.57. Six conduction edges by internal photoemission were from 0.4 eV too low to 1.4 eV too high. These figures are from before hydrogen was tethered to the anions in the melt. The channel's gap, which the barrier for electrons subtracts, is unchecked, as are the density, the permittivity and the bonds.", "properties": {}}, "known_limit": "Where our DFT code holds a lanthanide's 4f shell in the core, it uses pslibrary's PAW files with an added f projector. That projector was set by agreement with VASP, so a repeat in VASP isn't wholly independent.", "caveats": ["The barriers rest on the dipoles of the film's faces, which the potential and the assumed amount of hydrogen set, and the standard errors leave that out. The potential feels no long-range field, and nothing keeps a film unpolarised. So a stack's barriers are for the film's middle, between faces whose own can differ by 2 eV. An insulator that is grown on a sheet may meet it quite differently, and its screening of the sheet's gap isn't included.", "A stack has a gap if r²SCAN gives it over 0.3 eV at its one k-point. The others are averaged in, and the mean is unsound if they are the majority.", "The learned potential treated Tb as Y. DFT has Tb with its 4f shell in the core, so the edges leave out any 4f levels.", "By our own rule, a cell is partly crystallised if its cations' strongest Bragg peak is over half a perfect crystal's. Glassy ones have 0.15 to 0.4 of it, and some lie between.", "The hybrid's gaps of these glasses can miss those of real films by about 2 eV either way. Silica's is 9.9 eV against a measured 8.9 (Afanas'ev and Stesmans, 2000).", "The quick quench leaves defects in some films, such as molecules of water, or silicon with under four anions."], "this_stack": {"electron_barrier_ev": 1.904, "hole_barrier_ev": 2.343, "r2scan_gap_at_one_k_point_ev": 2.245}, "mean_of_all_stacks": {"electron_barrier_ev": 2.242, "hole_barrier_ev": 2.011, "percent_with_a_gap": 100.0}, "partly_crystallised": false, "strongest_bragg_peak_of_the_cations": 0.243, "closest_pair_across_without_hydrogen": {"atoms": "Se–O", "angstrom": 2.85}, "hydrogens_on_no_anion": 0, "oxygens_with_two_or_more_hydrogens": 1, "quench_ps": 14.4, "structure_from_learned_potential": {"lattice_angstrom": [[11.424, 0.0, 0.0], [-5.712, 9.894, 0.0], [0.0, 0.0, 23.87]], "sites_fractional": [["W", 0.1647, 0.6671, 0.0607], ["Se", 0.8307, 0.3341, 0.9908], ["Se", 0.8315, 0.334, 0.1294], ["W", 0.3319, 0.0012, 0.0611], ["Se", 0.9993, 0.6682, 0.9908], ["Se", 0.9981, 0.6673, 0.1302], ["W", 0.1669, 0.1687, 0.0597], ["Se", 0.8318, 0.8334, 0.9901], ["Se", 0.8306, 0.8343, 0.1294], ["W", 0.3316, 0.5005, 0.0599], ["Se", 0.9986, 0.1677, 0.9897], ["Se", 0.9983, 0.1663, 0.1271], ["W", 0.4985, 0.834, 0.0607], ["Se", 0.1648, 0.5008, 0.9904], ["Se", 0.1643, 0.4996, 0.1298], ["W", 0.4978, 0.3341, 0.0602], ["Se", 0.1652, 0.0008, 0.9916], ["Se", 0.1647, 0.0015, 0.1301], ["W", 0.6644, 0.6674, 0.06], ["Se", 0.3326, 0.335, 0.99], ["Se", 0.3318, 0.3348, 0.1298], ["W", 0.8299, 0.9998, 0.059], ["Se", 0.4981, 0.668, 0.9906], ["Se", 0.498, 0.6668, 0.1298], ["W", 0.6639, 0.1674, 0.0597], ["Se", 0.3321, 0.8347, 0.9924], ["Se", 0.3312, 0.8335, 0.1306], ["W", 0.8313, 0.5013, 0.0603], ["Se", 0.4967, 0.1664, 0.9902], ["Se", 0.4987, 0.1683, 0.1305], ["W", 0.9979, 0.834, 0.0606], ["Se", 0.6648, 0.5007, 0.9906], ["Se", 0.6641, 0.5007, 0.1298], ["W", 0.9981, 0.3344, 0.0595], ["Se", 0.6634, 0.0003, 0.9899], ["Se", 0.6649, 0.0023, 0.1287], ["O", 0.9062, 0.432, 0.8578], ["O", 0.2484, 0.6182, 0.597], ["O", 0.7199, 0.8576, 0.4704], ["Tb", 0.7429, 0.4619, 0.5172], ["O", 0.631, 0.085, 0.5971], ["O", 0.0923, 0.4076, 0.4039], ["O", 0.8154, 0.1754, 0.7879], ["Hf", 0.051, 0.3, 0.32], ["O", 0.3486, 0.9448, 0.6348], ["O", 0.9153, 0.0183, 0.7423], ["O", 0.868, 0.1589, 0.6692], ["Hf", 0.3078, 0.6142, 0.3195], ["O", 0.6784, 0.5677, 0.6882], ["O", 0.5497, 0.9948, 0.7133], ["O", 0.2302, 0.7306, 0.3446], ["O", 0.4246, 0.2045, 0.6436], ["Hf", 0.4618, 0.1102, 0.7139], ["Hf", 0.1648, 0.0365, 0.3657], ["Tb", 0.4067, 0.5568, 0.5818], ["Hf", 0.99, 0.221, 0.749], ["O", 0.5608, 0.2822, 0.5524], ["O", 0.6686, 0.2804, 0.683], ["Tb", 0.4138, 0.1934, 0.4583], ["O", 0.7793, 0.6402, 0.4561], ["Hf", 0.0533, 0.5734, 0.3786], ["O", 0.5044, 0.9374, 0.8402], ["O", 0.1638, 0.3329, 0.6978], ["O", 0.0833, 0.153, 0.352], ["O", 0.7919, 0.4694, 0.6139], ["O", 0.9873, 0.1657, 0.4744], ["Tb", 0.7881, 0.3556, 0.7762], ["O", 0.4218, 0.5748, 0.4877], ["Hf", 0.6995, 0.1946, 0.3785], ["Hf", 0.9342, 0.3059, 0.4687], ["O", 0.2747, 0.0659, 0.5436], ["Tb", 0.1117, 0.1291, 0.5347], ["O", 0.9258, 0.6396, 0.3696], ["O", 0.0966, 0.0692, 0.631], ["O", 0.4963, 0.0928, 0.3945], ["O", 0.8396, 0.9884, 0.5761], ["Tb", 0.4916, 0.8508, 0.6449], ["O", 0.2657, 0.2639, 0.4639], ["O", 0.3602, 0.5201, 0.3813], ["Hf", 0.4092, 0.3916, 0.3198], ["O", 0.5572, 0.2059, 0.7862], ["O", 0.2977, 0.1898, 0.7323], ["O", 0.2435, 0.974, 0.3024], ["Hf", 0.878, 0.6235, 0.6702], ["O", 0.256, 0.4115, 0.2887], ["Hf", 0.5862, 0.4015, 0.6308], ["O", 0.4565, 0.9762, 0.506], ["O", 0.409, 0.6443, 0.6785], ["Hf", 0.4058, 0.0504, 0.837], ["Tb", 0.5786, 0.6855, 0.4161], ["Tb", 0.6836, 0.9651, 0.7663], ["O", 0.4387, 0.4428, 0.656], ["Hf", 0.0587, 0.5419, 0.5699], ["O", 0.8907, 0.5612, 0.7419], ["O", 0.6258, 0.548, 0.5681], ["O", 0.6816, 0.8453, 0.6854], ["O", 0.9884, 0.9039, 0.4012], ["Hf", 0.2592, 0.2548, 0.6559], ["O", 0.4577, 0.3143, 0.2598], ["Tb", 0.174, 0.5377, 0.6918], ["Tb", 0.1241, 0.8907, 0.6043], ["O", 0.3239, 0.9786, 0.7663], ["O", 0.5929, 0.5378, 0.3516], ["Hf", 0.9894, 0.7626, 0.458], ["O", 0.95, 0.2115, 0.2494], ["O", 0.3552, 0.5548, 0.8655], ["O", 0.9937, 0.419, 0.6353], ["Hf", 0.3077, 0.2864, 0.8002], ["Hf", 0.3963, 0.7355, 0.8283], ["O", 0.4516, 0.7235, 0.2663], ["Hf", 0.7968, 0.2652, 0.6275], ["O", 0.5658, 0.7841, 0.5721], ["O", 0.5572, 0.7428, 0.7868], ["Hf", 0.2539, 0.4286, 0.4558], ["O", 0.8659, 0.1825, 0.357], ["O", 0.6087, 0.0609, 0.3078], ["O", 0.3511, 0.1917, 0.8563], ["O", 0.9616, 0.6219, 0.523], ["O", 0.7412, 0.1339, 0.4533], ["Hf", 0.4471, 0.083, 0.5742], ["O", 0.2446, 0.9133, 0.8838], ["O", 0.0649, 0.6865, 0.6337], ["Tb", 0.4706, 0.154, 0.2993], ["Hf", 0.8758, 0.9731, 0.6588], ["O", 0.6126, 0.3681, 0.4419], ["O", 0.858, 0.4003, 0.4148], ["Hf", 0.5989, 0.8824, 0.3063], ["O", 0.9998, 0.8801, 0.5232], ["O", 0.7191, 0.851, 0.3532], ["O", 0.2552, 0.6392, 0.773], ["O", 0.131, 0.2851, 0.8143], ["O", 0.2389, 0.9875, 0.43], ["O", 0.2306, 0.6804, 0.8822], ["O", 0.4533, 0.4681, 0.7789], ["O", 0.3564, 0.2196, 0.3618], ["O", 0.6725, 0.329, 0.3318], ["O", 0.0903, 0.4963, 0.3067], ["O", 0.4706, 0.7898, 0.3758], ["Hf", 0.541, 0.6139, 0.7217], ["O", 0.0105, 0.4103, 0.7562], ["Tb", 0.3508, 0.8751, 0.423], ["O", 0.9013, 0.8061, 0.6383], ["Tb", 0.1171, 0.4777, 0.8373], ["O", 0.2475, 0.3226, 0.5775], ["Tb", 0.8727, 0.0114, 0.4064], ["Hf", 0.7286, 0.4922, 0.3818], ["O", 0.7614, 0.9675, 0.2443], ["O", 0.1162, 0.4464, 0.5084], ["O", 0.1358, 0.7077, 0.4431], ["O", 0.8572, 0.3359, 0.5405], ["Tb", 0.7638, 0.7729, 0.549], ["Tb", 0.6616, 0.9826, 0.5237], ["H", 0.7883, 0.9184, 0.2193], ["H", 0.2229, 0.8801, 0.3031], ["H", 0.9919, 0.2398, 0.213], ["H", 0.8377, 0.0683, 0.2455], ["H", 0.8697, 0.4231, 0.8949], ["H", 0.1732, 0.9342, 0.8861], ["H", 0.2097, 0.7546, 0.8843], ["H", 0.4134, 0.5307, 0.8445]]}, "structure_after_r2scan": {"lattice_angstrom": [[11.424, 0.0, 0.0], [-5.712, 9.894, 0.0], [0.0, 0.0, 23.87]], "sites_fractional": [["W", 0.1071, 0.6168, 0.0637], ["Se", 0.772, 0.2821, 0.993], ["Se", 0.7744, 0.2833, 0.1331], ["W", 0.2736, 0.95, 0.0649], ["Se", 0.9406, 0.6163, 0.9933], ["Se", 0.9396, 0.6162, 0.1333], ["W", 0.1085, 0.1171, 0.0621], ["Se", 0.773, 0.7819, 0.993], ["Se", 0.773, 0.783, 0.1328], ["W", 0.2739, 0.449, 0.0628], ["Se", 0.9403, 0.116, 0.9921], ["Se", 0.9408, 0.115, 0.1304], ["W", 0.4395, 0.7823, 0.0643], ["Se", 0.1076, 0.4508, 0.9927], ["Se", 0.1074, 0.4492, 0.1326], ["W", 0.4405, 0.2837, 0.0637], ["Se", 0.1083, 0.9491, 0.9936], ["Se", 0.1056, 0.9506, 0.1336], ["W", 0.6064, 0.6154, 0.0632], ["Se", 0.2754, 0.2839, 0.9924], ["Se", 0.2731, 0.2828, 0.1334], ["W", 0.7724, 0.9488, 0.0623], ["Se", 0.4404, 0.6175, 0.9936], ["Se", 0.4397, 0.6143, 0.1336], ["W", 0.6068, 0.1162, 0.0636], ["Se", 0.2745, 0.7855, 0.9957], ["Se", 0.273, 0.7822, 0.1348], ["W", 0.7732, 0.4494, 0.0631], ["Se", 0.4394, 0.1155, 0.9942], ["Se", 0.4414, 0.1176, 0.1344], ["W", 0.9402, 0.7831, 0.0632], ["Se", 0.6063, 0.449, 0.9929], ["Se", 0.6076, 0.45, 0.1335], ["W", 0.9401, 0.283, 0.0622], ["Se", 0.6046, 0.9487, 0.9932], ["Se", 0.6066, 0.9495, 0.1331], ["O", 0.9277, 0.4491, 0.8607], ["O", 0.2691, 0.6376, 0.5952], ["O", 0.7382, 0.8756, 0.4683], ["Tb", 0.7618, 0.4775, 0.516], ["O", 0.6479, 0.1018, 0.5965], ["O", 0.1081, 0.4244, 0.402], ["O", 0.8358, 0.1886, 0.789], ["Hf", 0.0662, 0.3176, 0.3182], ["O", 0.3635, 0.9585, 0.633], ["O", 0.9326, 0.0308, 0.7407], ["O", 0.8826, 0.1716, 0.6692], ["Hf", 0.3228, 0.6301, 0.3177], ["O", 0.6967, 0.5808, 0.687], ["O", 0.5653, 0.0061, 0.7107], ["O", 0.2461, 0.7471, 0.3434], ["O", 0.4424, 0.2181, 0.6427], ["Hf", 0.4795, 0.1225, 0.7131], ["Hf", 0.1805, 0.0544, 0.3655], ["Tb", 0.423, 0.5678, 0.5806], ["Hf", 0.0072, 0.2334, 0.7477], ["O", 0.5767, 0.2974, 0.5515], ["O", 0.686, 0.2945, 0.683], ["Tb", 0.4278, 0.2084, 0.4588], ["O", 0.7986, 0.6575, 0.4556], ["Hf", 0.0677, 0.5902, 0.3764], ["O", 0.5205, 0.9447, 0.8376], ["O", 0.1816, 0.3474, 0.6963], ["O", 0.0955, 0.1674, 0.3493], ["O", 0.8104, 0.4814, 0.6135], ["O", 0.9963, 0.1796, 0.4738], ["Tb", 0.8071, 0.3679, 0.779], ["O", 0.4384, 0.5848, 0.4863], ["Hf", 0.712, 0.2121, 0.3776], ["Hf", 0.9499, 0.3239, 0.4667], ["O", 0.2922, 0.0825, 0.5422], ["Tb", 0.1209, 0.1411, 0.5344], ["O", 0.9409, 0.6564, 0.3665], ["O", 0.1128, 0.0812, 0.6308], ["O", 0.508, 0.108, 0.3926], ["O", 0.8611, 0.006, 0.575], ["Tb", 0.502, 0.8598, 0.6419], ["O", 0.2743, 0.2748, 0.4614], ["O", 0.3759, 0.5366, 0.3804], ["Hf", 0.4251, 0.4078, 0.3189], ["O", 0.5751, 0.2125, 0.7859], ["O", 0.3154, 0.2036, 0.7317], ["O", 0.2556, 0.9873, 0.3031], ["Hf", 0.8955, 0.6353, 0.6699], ["O", 0.2713, 0.428, 0.2887], ["Hf", 0.604, 0.4147, 0.63], ["O", 0.4737, 0.9916, 0.5052], ["O", 0.4238, 0.6553, 0.6775], ["Hf", 0.4217, 0.0586, 0.836], ["Tb", 0.5946, 0.701, 0.4146], ["Tb", 0.6988, 0.9775, 0.7654], ["O", 0.4562, 0.4552, 0.6549], ["Hf", 0.0779, 0.5577, 0.5693], ["O", 0.9089, 0.5719, 0.7409], ["O", 0.6444, 0.5619, 0.5674], ["O", 0.6972, 0.8555, 0.6837], ["O", 0.0034, 0.9206, 0.4], ["Hf", 0.2763, 0.2672, 0.6557], ["O", 0.4713, 0.3307, 0.2586], ["Tb", 0.1893, 0.5533, 0.692], ["Tb", 0.1384, 0.9014, 0.6016], ["O", 0.3401, 0.9909, 0.765], ["O", 0.6085, 0.554, 0.3508], ["Hf", 0.0088, 0.7819, 0.4567], ["O", 0.9651, 0.236, 0.2469], ["O", 0.3743, 0.5565, 0.8631], ["O", 0.0127, 0.4309, 0.6334], ["Hf", 0.3266, 0.2995, 0.8], ["Hf", 0.4157, 0.742, 0.8291], ["O", 0.467, 0.7386, 0.2648], ["Hf", 0.814, 0.2802, 0.6273], ["O", 0.5854, 0.7991, 0.5696], ["O", 0.5751, 0.7524, 0.7858], ["Hf", 0.2691, 0.4433, 0.4538], ["O", 0.8823, 0.2047, 0.357], ["O", 0.624, 0.0767, 0.3076], ["O", 0.3692, 0.2017, 0.8544], ["O", 0.9839, 0.6459, 0.5248], ["O", 0.7537, 0.1537, 0.452], ["Hf", 0.4636, 0.0981, 0.5735], ["O", 0.2649, 0.9191, 0.8842], ["O", 0.0837, 0.6974, 0.6349], ["Tb", 0.4829, 0.167, 0.2972], ["Hf", 0.8923, 0.9849, 0.6582], ["O", 0.6285, 0.3834, 0.4404], ["O", 0.8748, 0.4225, 0.4153], ["Hf", 0.6122, 0.8977, 0.3048], ["O", 0.0176, 0.8989, 0.5215], ["O", 0.7333, 0.8657, 0.3505], ["O", 0.2723, 0.6483, 0.7748], ["O", 0.1473, 0.2927, 0.8127], ["O", 0.2505, 0.9999, 0.4299], ["O", 0.2525, 0.685, 0.8848], ["O", 0.4741, 0.4793, 0.7763], ["O", 0.3716, 0.2359, 0.3608], ["O", 0.6864, 0.3462, 0.3307], ["O", 0.1037, 0.5128, 0.3048], ["O", 0.486, 0.805, 0.374], ["Hf", 0.5592, 0.6273, 0.7198], ["O", 0.028, 0.4217, 0.7565], ["Tb", 0.3678, 0.891, 0.4225], ["O", 0.918, 0.818, 0.6368], ["Tb", 0.1362, 0.4836, 0.8386], ["O", 0.264, 0.3353, 0.577], ["Tb", 0.8881, 0.0288, 0.4037], ["Hf", 0.7451, 0.5097, 0.3807], ["O", 0.7793, 0.9875, 0.2441], ["O", 0.1335, 0.4632, 0.5065], ["O", 0.1498, 0.722, 0.4417], ["O", 0.8743, 0.3511, 0.5395], ["Tb", 0.7798, 0.7869, 0.5471], ["Tb", 0.6845, 0.0035, 0.5227], ["H", 0.8238, 0.9387, 0.2319], ["H", 0.2359, 0.8934, 0.3042], ["H", 0.9891, 0.2864, 0.2124], ["H", 0.8501, 0.089, 0.2436], ["H", 0.9297, 0.5206, 0.8833], ["H", 0.1859, 0.9286, 0.8864], ["H", 0.2334, 0.7613, 0.8856], ["H", 0.4351, 0.5375, 0.841]]}, "definitions": "The barrier for holes is the channel's valence edge less the insulator's, and that for electrons is the insulator's conduction edge less the channel's. By our own rule, the glass's valence edge passes over one filled level for every 20 anions, which in oxides usually puts it 0.2 to 0.7 eV under the highest, and with nitrogen can put it further. Its conduction edge passes over up to as many empty levels that are spread over fewer than ten atoms.", "run_times": ["r²SCAN and HSE06 on the channel in our DFT code, 2 runs (3 to 12 atoms): 24 to 45 s each on 16 vCPUs (AMD EPYC, Intel Xeon).", "melt, quench and vibrations of the glass with PET-MAD, 6 runs (98 atoms): 1,477 to 5,778 s each on 4 vCPUs (AMD EPYC).", "r²SCAN relaxation of the glass in our DFT code, 6 runs (98 atoms): 142 to 826 s each on 16 vCPUs (AMD EPYC, Intel Xeon).", "levels of the glass in our DFT code, once with HSE06 and twice with dielectric-dependent PBE0, 6 runs (98 atoms): 425 to 675 s each on 16 vCPUs (AMD EPYC).", "melt and quench of the film with PET-MAD, 16 runs (124 atoms): 1,790 to 3,581 s each on 4 vCPUs (AMD EPYC).", "relaxation of the sheet on the film with PET-MAD and D3, 16 runs (160 atoms): 363 to 1,003 s each on 4 vCPUs (AMD EPYC).", "r²SCAN+rVV10 relaxation of the stack in our DFT code, 16 runs (160 atoms): 100 to 178 s each on 16 vCPUs (AMD EPYC, Intel Xeon)."]}